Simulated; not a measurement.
{"formula": "CaCu3Rh4O12", "space_group": "Im-3", "property": "phonon-limited electrical resistivity", "method": {"name": "An attempt at harmonic phonons and their coupling to each spin's electrons by linear response in PBEsol, without spin–orbit coupling", "program": "dft", "known_error": "It leaves out magnons and disorder of the spins, and in our tests it gave 0.24 to 0.79 times the measured resistivities of seven magnets that are ordered at 300 K, and Fe's current a polarisation of 21%, against 77% measured in a film (arXiv:2412.20531)."}, "notes": ["It's in PBEsol since we don't run r²SCAN's linear response on magnets.", "The remaining notes are on the crystal's structure and ground state.", "The measured crystal that matches it was made under high pressure, and may be only metastable at normal pressure.", "r²SCAN binds monovalent Cu in oxides too weakly against divalent Cu and the metal, by about 0.1 eV for each Cu atom in our test against measurement. So it makes Cu₂O unstable against CuO and Cu, though the real one is stable.", "Without a U, r²SCAN can turn an insulating oxide or halide with moments into a metal.", "r²SCAN can give a metal moments that are too large, or that the real one lacks, and can choose the wrong order."], "caution": "The crystal's structure or ground state is in some doubt; see the notes after the results.", "values": {"resistivity_300K_microohm_cm": null}, "structure": {"cell": {"a": 7.387}, "sites": [["Ca", "2a", 0, 0, 0], ["Cu", "6b", 0, 0.5, 0.5], ["Rh", "8c", 0.25, 0.25, 0.25], ["O", "24g", 0, 0.1672, 0.3108]], "relaxed_in": "r²SCAN", "starting_structure": "a measured one from the Crystallography Open Database"}, "ground_state": {"method": "r²SCAN", "program": "dft", "energy_above_hull_meV_per_atom": 9, "magnetic_order": "ferromagnetic"}, "notes_on_the_results": {"notes": ["No value is given. PBEsol loses its moments, so the response would be of another state than the ground state's. Either state may be the real one.", "The remaining notes are on the crystal's structure and ground state.", "The Rh ions lie on a symmetry axis and, by a rough count from the net moment, may have their d level partly filled. Uniform strains that split it led to no clearly lower state, but no run started from a Jahn–Teller distortion that alternates from ion to ion. So r²SCAN could have missed a gap that needs such a distortion, or an order of the orbitals or charges."]}, "run_times": {"this_property": ["PBEsol single point, 2 runs (20 atoms): 27 s (4×4×4 k-mesh, spin-polarised) and 34 s (8×8×8 k-mesh) on 4 vCPUs (Intel Xeon).", "PBEsol single point (20 atoms, 8×8×8 k-mesh, spin-polarised): 9 s on 16 vCPUs (AMD EPYC).", "PBEsol relaxation (20 atoms, 6×6×6 k-mesh, 5 steps): 8 s on 16 vCPUs (AMD EPYC).", "Together these used 8.6 vCPU-minutes."]}}